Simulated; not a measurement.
{"formula": "PdAu2Bi", "space_group": "F-43m", "property": "Mössbauer parameters", "of": {"nucleus": "197Au"}, "method": {"name": "r²SCAN", "program": "dft", "known_error": "In our tests on ten salts, and no alloy, its splittings missed the measured ones by 0.4 mm/s on average, and by as much where they were small."}, "notes": ["The values leave out spin–orbit coupling."], "values": {"sites": {"Au1": {"isomer_shift_mm_per_s": null, "quadrupole_splitting_mm_per_s": 0}, "Au2": {"isomer_shift_mm_per_s": null, "quadrupole_splitting_mm_per_s": 0}}}, "structure": {"cell": {"a": 6.766}, "sites": [["Pd", "4a", 0, 0, 0], ["Au", "4b", 0.5, 0.5, 0.5], ["Au", "4c", 0.25, 0.25, 0.25], ["Bi", "4d", 0.75, 0.75, 0.75]], "relaxed_in": "r²SCAN", "starting_structure": "a calculated one from the Open Quantum Materials Database"}, "ground_state": {"method": "r²SCAN", "program": "dft", "energy_above_hull_meV_per_atom": 122, "magnetic_order": "none"}, "notes_on_the_results": {"notes": ["The parameters are for atoms at rest. They are calculated with harder PAW data than usual. Velocities are for the γ ray of 77.3 keV. A site's number counts its element's sites in the structure's order.", "At Au1 the isomer shift comes out as +1.73 mm/s.", "At Au2 the isomer shift comes out as −0.53 mm/s.", "By Löwdin's projections, Au1's d orbitals hold 9.71 electrons; Au2's d orbitals hold 9.78 electrons. These counts move charge from anions to cations, so they compare only between sites with like neighbours, and to about 0.03 electron.", "The isomer shift is against a source in Pt, from the density at the nucleus by a straight line that is fitted to the measured shifts of 12 sites. It misses those by nearly a fifth of their range, so the shift isn't given as a value."]}, "run_times": {"this_property": ["r²SCAN single point with electric field gradients, 2 runs (4 atoms, 800 eV cutoff): 62 s (17×17×17 k-mesh) and 2.3 min (23×23×23 k-mesh) on 4 vCPUs (Intel Xeon).", "r²SCAN single point (4 atoms, 14×14×14 k-mesh): 26 s on 4 vCPUs (Intel Xeon).", "Together these used 15 vCPU-minutes."]}}